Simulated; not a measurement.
{"series": "XPS lines: Interstitial H, in a stack of amorphous SiO₂ between TiN(001) electrodes with 1.7 more O per nm², by its depth", "what_changes": "its depth. The atom with the hole differs too, as each member says", "about": "These values are gathered from the members' own records, and the series may have further members that aren't given here. A pair of members is compared in the methods that have both. The methods disagree on it if two put it in opposite orders, each by more than any stated margin, and it's otherwise too close to tell if one is within that margin. Signs are counted likewise. A percentage is null where the mean size is within the margin. Agreement between methods doesn't show that they're right.", "quantities": [{"quantity": "the change that the defect makes in an atom's Ti 2p binding energy, in eV", "methods_and_checks": ["XPS binding energies by ΔSCF in VASP 6.6.1, with plane waves to 420 eV and PAW potentials, in the meta-GGA r²SCAN, the meta-GGA LAK and the GGA PBEsol, each self-consistent. A binding energy is the total energy with one core electron taken from one atom, less the ground state's, with the atoms held. The valence electrons relax about the hole. The hole is spherical and has no spin, and the other core electrons are frozen, so there are no multiplets, spin–orbit splittings, satellites or widths. The structures were relaxed beforehand in our DFT code's r²SCAN. The runs have the one k-point (¼, ¼, 0), 0.2 eV of Gaussian smearing and no spin. The electron goes to the Fermi level, so the cell stays neutral. The hole's periodic images are removed by this study's own model of a Gaussian charge between grounded plates, with the oxide's calculated optical permittivity. The metal's electrons screen the hole, partly on its own atom, whose gain is counted in the bands within about 1 eV of the Fermi level. Holes are made only in the metal and within about 5.5 Å of it, since in so small a cell a further one and its images can pull the oxide's conduction band down to the Fermi level. The defect has the lowest form that a search found near its site, from starts that were built by rule or proposed by learned potentials. It's named as it was built, and its bonds show what it became. Only a few of the added and near atoms have a hole. Most near ones were picked for a bond to an added atom or for the largest change of their potential in our DFT code, so they aren't typical. The Fermi level sets its charge. Its own images are removed by that model too, with the static permittivity and a charge that is fitted to the far atoms' levels. Each binding energy is calculated as a difference from the same line in a gas, and put on an absolute scale by the measured Ti 2p₃/₂ at 465.4 eV in TiCl₄ (as given in Kahk, Faraday Discuss., 236, 364, 2022). A shift uses no measured value. Against measurements, this study's HSE06 values (r²SCAN's at metals) were off on average by 0.32 eV (28.4%) in 55 shifts of atoms at interfaces or defects (with the right sign in 50 of the 51 of 0.3 eV or more), 0.33 eV (12.1%) in 16 shifts between layers (with the right sign in 16 of the 16 of 0.3 eV or more) and 0.42 eV (42% of a typical shift of 1 eV) in 38 lines counted from another element's or from a metal's Fermi level. Our marks are 25% with nine right signs in ten for each of the first two groups, and 0.5 eV for the third. By those, the first misses. Without GeO₂'s values, whose miss led us to change Ge's PAW file, the first group was 0.29 eV (26.6%) off, and the first misses. 49 more measured values have no calculated one. A measured peak's assignment to a bonding is itself often inferred, and some were measured on another shell, as Ga's and Ge's 3d. As a test of the frozen core, HSE06's shifts between gas molecules were set against all-electron ΔSCF in PySCF: Ti 2p was, in one shift, 0.29 eV (7%) too large. Each value is one atom's, in one small model, and atoms of one bonding differ by a few tenths of an eV in a glass. The core is frozen but for the hole."], "members": [{"member": "interstitial H, 3.2 Å into the electrode from the electrode's outer plane at interface 1: Ti96, bonded to the added H, with bonds to six N and one H", "r²SCAN": -0.02, "LAK": -0.01, "PBEsol": -0.02}, {"member": "interstitial H, 2.0 Å into the amorphous SiO₂ from the electrode's outer plane at interface 1: Ti124, bonded to the added H, with bonds to five N and one H", "r²SCAN": 0.18, "LAK": 0.2, "PBEsol": 0.16}], "agreement": {"margin": 0.1, "all methods": {"on_each_member's_sign": {"agree": 1, "disagree": 0, "too_close_to_tell": 1}, "on_each_pair's_order": {"agree": 1, "disagree": 0}}, "LAK against r²SCAN": {"on_each_member's_sign": {"agree": 1, "disagree": 0, "too_close_to_tell": 1}, "on_each_pair's_order": {"agree": 1, "disagree": 0}, "mean_difference": 0.015, "mean_absolute_difference_as_percent_of_the_mean_size": null, "mean_absolute_difference_in_changes_between_members_as_percent_of_their_mean_size": 5.0}, "PBEsol against r²SCAN": {"on_each_member's_sign": {"agree": 1, "disagree": 0, "too_close_to_tell": 1}, "on_each_pair's_order": {"agree": 1, "disagree": 0}, "mean_difference": -0.01, "mean_absolute_difference_as_percent_of_the_mean_size": null, "mean_absolute_difference_in_changes_between_members_as_percent_of_their_mean_size": 10.0}}}]}